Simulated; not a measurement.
{"formula": "CrF3", "space_group": "R-3c", "property": "relaxed structure and ground state", "method": {"name": "PBE", "program": "dft", "in_general": "The crystal is relaxed with density functional theory in a plane-wave PAW code, using PBE, a GGA functional, with spin. DFT starts from a learned potential's guess (PET-MAD or PET-OMat) where that lies near the starting structure, and from the starting structure too where the guess goes far. A few collinear magnetic orders are tried wherever a moment survives, and the relaxation keeps the starting symmetry unless such an order lowers it. All this is at 0 K, for perfectly ordered crystals, without zero-point energy, spin–orbit coupling, a Hubbard U or long-range dispersion forces."}, "values": {"volume_Å3_per_atom": 12.56, "density_g_per_cm3": 3.6, "formation_energy_eV_per_atom": -2.645, "band_gap_eV": 1.73, "least_direct_gap_eV": 1.75, "magnetic_order": "antiferromagnetic", "net_spin_moment_μB_per_formula_unit": 0.0, "largest_atomic_spin_moment_μB": 2.33}, "structure": {"cell": {"a": 5.115, "c": 13.301}, "sites": [["Cr", "6b", 0, 0, 0], ["F", "18e", 0.3944, 0, 0.25]], "relaxed_in": "PBE", "starting_structure": "a measured one from the Crystallography Open Database", "before_relaxation": {"space_group": "R-3c", "cell": {"a": 4.986, "c": 13.214}, "sites": [["Cr", "6b", 0, 0, 0], ["F", "18e", 0.3847, 0, 0.25]]}}, "measured": ["Measured at an unlisted temperature: a = 4.986 Å and c = 13.214 Å (Acta Crystallographica B, 2004; COD 2102652). The relaxed volume is 5.9% larger. In the measured cell, the relaxed fractional coordinates put every atom within 0.05 Å of its measured place."], "notes_on_the_results": {"notes": ["Relaxed CrF₃: space group R-3c, 8 atoms in the primitive cell, 12.56 Å³ per atom, 3.60 g/cm³", "Neighbours: Cr has 6 F at 1.92 Å [CrF₆ octahedron]. F has 2 Cr at 1.92 Å (147° apart). The shortest Cr–Cr distance is 3.69 Å.", "Formation energy: −2.645 eV per atom, from antiferromagnetic bcc Cr (space group Im-3m) and F₂ molecules.", "Magnetism: antiferromagnetic, with no net moment. Spins are opposed in all of the Cr–Cr pairs at 3.69 Å and in none at 5.12 Å. The spins form alternating (001) layers, 2.2 Å apart. The pairs that F bridges at over 140° are Cr–F–Cr at 3.69 Å (147°), all opposed. The moments within atomic spheres, whose radii are about 0.4 of each atom's shortest bond and so grow with it, are Cr ±2.33 μB.", "This is the lowest state found from eight collinear starts. On the structure relaxed from parallel spins, rougher runs with fewer k-points give the states these energies in meV per Cr, by the share of Cr–Cr pairs that are opposed: this order (all at 3.68 Å and none at 5.08 Å), −12.8; 5/6 at 3.68 Å and 1/3 at 5.08 Å, −9.8; 2/3 at 3.68 Å and 2/3 at 5.08 Å, −8.1; half at 3.68 Å and none at 5.08 Å, −4.4; parallel, 0. With each relaxed and with the full k-points, this state lies 15.8 meV per Cr below parallel spins. The list leaves out further states, from −4.1 up.", "Band gap (PBE): 1.73 eV, indirect, from a point near k = (0.13, 0.33, 1.17) to Γ. The least direct gap is 1.75 eV, at the zone-boundary point k = (0, 0.5, 1). Here k is in the reciprocal axes of the conventional cell."]}, "run_times": {"this_calculation": ["The learned potential PET-OMat, first guess at the structure, which DFT may not use (8 atoms): 12 s on 4 vCPUs (Intel Xeon).", "PBE single point, 11 runs: from 2 s (8 atoms, 4×4×4 k-mesh, spin-polarised, light settings) to 16 s (32 atoms, 16 k-points, spin-polarised, light settings) on 4 vCPUs, summing to 61 s.", "PBE relaxation, 2 runs (8 atoms, 108 k-points, spin-polarised): 4 s (6 steps) and 6 s (4 steps) on 4 vCPUs (AMD EPYC).", "PBE relaxation (16 atoms, 64 k-points, spin-polarised, 6 steps): 6 s on 16 vCPUs (AMD EPYC).", "PBE single point with band energies, 3 runs (8 atoms, 432 k-points, spin-polarised): from 5 s (bands at 14 k-points) to 7 s (bands at 92 k-points) on 4 vCPUs (AMD EPYC), summing to 18 s.", "Together these used 8.3 vCPU-minutes."]}}